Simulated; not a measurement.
{"formula": "CsNaHgSe2", "space_group": "Cmme", "property": "electric field gradients and quadrupole couplings", "method": {"name": "r²SCAN+rVV10", "program": "dft", "known_error": "These runs use's own PAW data, which differ from the ground state's."}, "notes": ["The gradients are for atoms at rest. Vzz is the tensor's principal value of largest size. A coupling is the size of eQVzz/h, for the isotope's tabulated quadrupole moment Q (Stone, IAEA, INDC(NDS)-0833, 2021).", "Spin–orbit coupling is left out, which can move the gradients at and beside Hg. In our tests it moved some heavy elements' by next to nothing, and Bi's in Bi₂Se₃ by over half.", "We haven't compared a gradient at Hg with measurement, so the known error doesn't cover it.", "The remaining notes are on the crystal's structure and ground state.", "The gap in r²SCAN+rVV10 is typically 20 to 30% too narrow, by our tests."], "values": {"sites": {"Cs": {"Vzz_1e21_V_per_m2": -1.49, "asymmetry": 0.15, "isotope": "133Cs", "quadrupole_coupling_size_MHz": 0.124, "highest_NQR_line_MHz": 0.026}, "Na": {"Vzz_1e21_V_per_m2": -0.37, "asymmetry": 0.74, "isotope": "23Na", "quadrupole_coupling_size_MHz": 0.928, "highest_NQR_line_MHz": 0.505}, "Hg": {"Vzz_1e21_V_per_m2": -70.0, "asymmetry": 0.1, "Vzz_axis": "towards a neighbouring Se", "isotope": "201Hg", "quadrupole_coupling_size_MHz": 655, "highest_NQR_line_MHz": 328}, "Se": {"Vzz_1e21_V_per_m2": 35.2, "asymmetry": 0.02}}}, "structure": {"cell": {"a": 6.649, "b": 15.11, "c": 6.452}, "sites": [["Cs", "4g", 0, 0.25, 0.2643], ["Na", "4a", 0.25, 0, 0], ["Hg", "4d", 0, 0, 0.5], ["Se", "8m", 0, 0.1183, 0.7595]], "relaxed_in": "r²SCAN+rVV10", "starting_structure": "a calculated one from the Alexandria database"}, "ground_state": {"method": "r²SCAN+rVV10", "program": "dft", "energy_above_hull_meV_per_atom": 0, "magnetic_order": "none"}, "notes_on_the_results": {"notes": ["Among the atoms of Hg, Vzz lies along 2 different directions."]}, "run_times": {"this_property": ["r²SCAN+rVV10 single point with electric field gradients (10 atoms, 120 k-points): 71 s on 4 vCPUs (Intel Xeon)."]}}